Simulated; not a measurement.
{"formula": "CeRhIn5", "space_group": "P4/mmm", "property": "relaxed structure and ground state", "method": {"name": "BEEF-vdW", "program": "VASP 6.6.1", "in_general": "The crystal is relaxed with density functional theory in VASP, a plane-wave PAW code, using BEEF-vdW, a nonlocal van der Waals functional that was trained on molecules, solids and surfaces, with spin. DFT starts from a learned potential's guess (PET-MAD or PET-OMat) where that lies near the starting structure, and from the starting structure too where the guess goes far. A few collinear magnetic orders are tried wherever a moment survives, and the relaxation keeps the starting symmetry unless such an order lowers it. All this is at 0 K, for perfectly ordered crystals, without zero-point energy, spin–orbit coupling or a Hubbard U. VASP gives the energies, forces and stresses, and our own optimiser moves the atoms and the cell, with the stress corrected for the finite cutoff."}, "notes": ["Ce's 4f electrons are in the valence. Functionals often place such levels poorly, and we haven't tested BEEF-vdW on them."], "caution": "Some of these results are doubtful; see the notes after them.", "structure": {"cell": {"a": 4.758, "c": 7.648}, "sites": [["Ce", "1a", 0, 0, 0], ["Rh", "1b", 0, 0, 0.5], ["In", "1c", 0.5, 0.5, 0], ["In", "4i", 0, 0.5, 0.3039]], "relaxed_in": "BEEF-vdW", "starting_structure": "a calculated one from the Materials Project", "before_relaxation": {"space_group": "P4/mmm", "cell": {"a": 4.696, "c": 7.536}, "sites": [["Ce", "1a", 0, 0, 0], ["Rh", "1b", 0, 0, 0.5], ["In", "1c", 0.5, 0.5, 0], ["In", "4i", 0, 0.5, 0.3048]]}}, "values": {"volume_Å3_per_atom": 24.73, "density_g_per_cm3": 7.84, "formation_energy_eV_per_atom": -0.423, "band_gap_eV": 0.0, "magnetic_order": "antiferromagnetic", "net_spin_moment_μB_per_formula_unit": 0.0, "largest_atomic_spin_moment_μB": 0.99}, "notes_on_the_results": {"notes": ["Relaxed CeRhIn₅: space group P4/mmm, 7 atoms in the primitive cell, 24.73 Å³ per atom, 7.84 g/cm³", "Neighbours: Ce has 12 In (8 at 3.33 and 4 at 3.36 Å). Rh has 8 In at 2.81 Å [cube]. In1 has 8 In at 3.33 Å and 4 Ce at 3.36 Å [cuboctahedron]. In2 has 2 Rh at 2.81 Å, 7 In (1 at 3.00, 2 at 3.33 and 4 at 3.36 Å) and 2 Ce at 3.33 Å. The shortest Ce–Rh distance is 3.82 Å.", "Formation energy: −0.423 eV per atom, from fcc Ce (space group Fm-3m), fcc Rh (space group Fm-3m) and tetragonal In (space group I4/mmm).", "Magnetism: undecided, since the lowest states are too close to rank with confidence. One has a net moment of 1.0 μB per formula unit, and the results here are for another, which is antiferromagnetic, with no net moment. Spins are opposed in all of the Ce–Ce pairs at 4.76 Å and in none at 6.73 Å. The spins form alternating (111) layers, 3.1 Å apart. The moments within atomic spheres, whose radii are about 0.4 of each atom's shortest bond and so grow with it, are Ce ±0.99 μB.", "This is the lowest state found from seven collinear starts. On the structure relaxed from parallel spins, rougher runs with fewer k-points give the states these energies in meV per Ce, by the share of Ce–Ce pairs that are opposed: this order (all at 4.76 Å and all at 7.65 Å), −8.1; half at 4.76 Å and all at 7.65 Å, −0.5; all at 4.76 Å and none at 7.65 Å, −0.3; parallel, 0. With the full k-points, and relaxed only where that promised a gain, this state lies 5.8 meV per Ce below parallel spins. This order promised next to none, so its structure is the one to which the parallel start relaxed. The list leaves out further states, from +0.2 up.", "Band gap (BEEF-vdW): none, so it is a metal. The density of states at the Fermi level, averaged over about 0.1 eV, is 0.98 per eV per atom."]}, "run_times": {"this_calculation": ["VASP, BEEF-vdW single point, 13 runs: from 2.0 min (7 atoms, 36 k-points, spin-polarised, light settings) to 25 min (14 atoms, 147 k-points, spin-polarised) on 16 vCPUs, summing to 91 min.", "The learned potential PET-OMat, finite-difference Hessian to precondition DFT's relaxation (7 atoms): 12 s on 4 vCPUs (AMD EPYC).", "VASP, BEEF-vdW relaxation (7 atoms, 128 k-points, spin-polarised, 4 steps): 7.4 min on 16 vCPUs (AMD EPYC).", "VASP, BEEF-vdW single point with band energies (14 atoms, 147 k-points, bands at 61 k-points, spin-polarised): 41 min on 16 vCPUs (AMD EPYC).", "Together these used 37 vCPU-hours."]}}